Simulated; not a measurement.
{"material": "CuAu(101) on Mo₅Si₃(101) (W₅Si₃ structure)", "family": "metal films on silicides and a germanide", "design": {"metal": "CuAu(101)", "substrate": "Mo5Si3(101)"}, "interface": "CuAu(101) on Mo₅Si₃(101) (W₅Si₃ structure)", "metal_structure": "L1₀", "model": "A clean film on a clean face, at 0 K. It is strained to a common cell with at least six of its atoms to a layer, and never to a smaller one or a multiple of that, even where the two lattices match, so it usually meets the face at many different sites. The work of adhesion is the work to part them, or twice the metal's surface energy if that is less. The contact angle follows from it by the Young–Dupré equation.", "method": "r²SCAN+rVV10 with PAW at 450 eV, in the DFT code. The learned potential PET-MAD searched for the face's reconstruction and the film's placing, and DFT relaxed the lowest that it found, with the ceramic's lower half held and the film's outer layers rigid. There is no dipole correction. Each material's crystal and surface energy, and an insulator's band edges, were calculated once beforehand, and aren't among this design's timed runs.", "check_against_measurements": {"summary": "No measurement of wetting was found for these crystals, so the values are unchecked. On insulating oxides and halides, the same method's changes were 0.73 J/m² off, against 0.84 for predicting none.", "properties": {}}, "warnings": ["The film is perfectly ordered, and none of its elements is let gather at a face. Its contact angle is only formal."], "work_of_adhesion_J_per_m2": 2.81, "work_to_part_J_per_m2": 3.08, "work_to_part_before_sides_relax_J_per_m2": 3.48, "work_to_part_by_PET_MAD_J_per_m2": 2.52, "given_back_as_sides_relax_J_per_m2": {"film": 0.32, "ceramic": 0.09}, "contact_angle_degrees": 0, "metal_surface_energy_J_per_m2": 1.41, "ceramic_surface_energy_mean_of_both_faces_J_per_m2": 2.74, "first_layer_above_highest_ceramic_atom_angstrom": 1.85, "first_layer_to_nearest_ceramic_atom": {"Au–Mo": {"least_angstrom": 2.66, "mean_angstrom": 2.83, "film_atoms": 8, "film_atoms_near_the_least": 7, "near_means_within_angstrom": 0.35}, "Au–Si": {"least_angstrom": 2.56, "mean_angstrom": 2.85, "film_atoms": 8, "film_atoms_near_the_least": 6, "near_means_within_angstrom": 0.35}, "Cu–Mo": {"least_angstrom": 2.57, "mean_angstrom": 2.66, "film_atoms": 8, "film_atoms_near_the_least": 8, "near_means_within_angstrom": 0.35}, "Cu–Si": {"least_angstrom": 2.4, "mean_angstrom": 2.75, "film_atoms": 8, "film_atoms_near_the_least": 6, "near_means_within_angstrom": 0.35}}, "in_the_top_angstrom_of_a_cell_of_the_bare_face": "4 Mo and 3 Si", "area_angstrom2": 103.9, "film_principal_strains": [0.0403, -0.0327], "angle_as_laid_between_film_shortest_in_plane_bond_and_face_shortest_repeat_degrees": 19.0, "k_mesh": [3, 3, 1], "crystals": ["Mo₅Si₃ is indexed in I4/mcm, with a = 9.626 Å, c = 4.884 Å, as DFT relaxed it. It started from the Crystallography Open Database's entry 1537674, which PET-MAD relaxed first.", "CuAu is indexed in P4/mmm, with a = 2.845 Å, c = 3.533 Å, as DFT relaxed it. It started from the Crystallography Open Database's entry 9004223, which PET-MAD relaxed first."], "structure_relaxed_by_PET_MAD": {"cell_angstrom": [[6.407, 7.184, 0.0], [-8.056, 7.184, 0.0], [0.0, 0.0, 27.05]], "elements": ["Mo", "Mo", "Si", "Si", "Mo", "Mo", "Mo", "Mo", "Si", "Si", "Mo", "Mo", "Si", "Si", "Mo", "Mo", "Mo", "Mo", "Si", "Si", "Mo", "Mo", "Mo", "Mo", "Si", "Si", "Mo", "Mo", "Si", "Si", "Mo", "Mo", "Mo", "Mo", "Si", "Si", "Mo", "Mo", "Mo", "Mo", "Si", "Si", "Mo", "Mo", "Si", "Si", "Mo", "Mo", "Mo", "Mo", "Si", "Si", "Mo", "Mo", "Mo", "Mo", "Si", "Si", "Mo", "Mo", "Si", "Si", "Mo", "Mo", "Cu", "Cu", "Cu", "Cu", "Cu", "Cu", "Cu", "Cu", "Au", "Au", "Au", "Au", "Au", "Au", "Au", "Au", "Cu", "Cu", "Cu", "Cu", "Cu", "Cu", "Cu", "Cu", "Au", "Au", "Au", "Au", "Au", "Au", "Au", "Au", "Cu", "Cu", "Cu", "Cu", "Cu", "Cu", "Cu", "Cu", "Au", "Au", "Au", "Au", "Au", "Au", "Au", "Au", "Cu", "Cu", "Cu", "Cu", "Cu", "Cu", "Cu", "Cu", "Au", "Au", "Au", "Au", "Au", "Au", "Au", "Au"], "positions_angstrom": [[0.215, 2.797, 5.5], [-0.61, 9.981, 5.5], [3.582, 5.387, 5.701], [-3.649, 5.387, 5.701], [5.658, 6.907, 6.023], [-1.574, 6.907, 6.023], [1.06, 5.315, 5.846], [0.235, 12.499, 5.846], [-2.97, 9.068, 5.702], [4.262, 9.068, 5.702], [-5.254, 10.18, 6.24], [1.978, 10.18, 6.24], [-6.472, 7.928, 6.118], [0.76, 7.928, 6.118], [-2.393, 11.458, 6.687], [-1.568, 4.274, 6.687], [-4.236, 7.41, 7.247], [2.996, 7.41, 7.247], [0.738, 3.684, 7.829], [-0.086, 10.868, 7.829], [-1.333, 8.668, 7.934], [-0.509, 1.484, 7.934], [0.332, 6.184, 8.036], [-6.899, 6.184, 8.036], [-3.673, 9.754, 8.097], [-2.848, 2.569, 8.097], [2.993, 4.809, 8.265], [-4.238, 4.809, 8.265], [4.981, 6.298, 8.513], [-2.25, 6.298, 8.513], [-6.049, 8.956, 8.852], [1.182, 8.956, 8.852], [-2.182, 11.318, 9.502], [-1.356, 4.128, 9.504], [2.087, 6.799, 9.902], [-5.152, 6.8, 9.911], [-3.146, 8.301, 10.146], [4.083, 8.305, 10.125], [-0.489, 6.922, 10.315], [-1.321, 14.083, 10.325], [-4.54, 10.5, 10.302], [2.698, 10.503, 10.293], [1.2, 4.42, 10.379], [0.368, 11.609, 10.389], [-0.062, 2.216, 10.537], [-0.892, 9.412, 10.537], [4.069, 5.714, 11.051], [-3.176, 5.723, 11.067], [-5.85, 8.81, 11.702], [1.382, 8.811, 11.689], [-1.794, 12.378, 12.232], [-0.968, 5.179, 12.113], [-2.982, 10.108, 12.247], [-2.171, 2.927, 12.28], [-1.22, 7.774, 12.587], [-0.438, 0.564, 12.535], [2.777, 4.038, 12.641], [-4.483, 4.02, 12.573], [1.346, 6.11, 12.475], [-5.872, 6.15, 12.51], [-3.795, 7.693, 12.739], [3.413, 7.669, 12.677], [0.379, 3.237, 12.86], [-0.442, 10.33, 12.897], [-3.752, 12.805, 13.785], [2.498, 9.842, 14.492], [0.057, 8.798, 14.879], [-1.313, 13.466, 14.637], [-2.898, 17.998, 14.883], [1.374, 14.37, 14.87], [-0.126, 18.857, 14.865], [3.887, 15.356, 14.838], [-2.071, 10.976, 15.012], [-3.414, 15.458, 14.936], [-5.914, 14.353, 14.952], [0.692, 11.777, 14.979], [-0.69, 16.016, 14.89], [3.319, 12.681, 14.122], [1.837, 17.133, 14.778], [5.915, 13.391, 14.778], [-3.476, 10.798, 17.16], [-4.807, 15.312, 17.158], [0.578, 7.213, 17.094], [-0.781, 11.699, 17.165], [-2.209, 16.198, 17.132], [1.874, 12.659, 17.098], [0.37, 17.125, 17.071], [4.352, 13.514, 16.944], [-2.819, 13.46, 16.944], [3.77, 10.865, 17.044], [1.231, 9.897, 17.023], [-0.209, 14.372, 17.089], [-1.663, 18.924, 17.085], [2.387, 15.352, 17.081], [-5.425, 12.623, 17.1], [-1.405, 9.036, 17.109], [-4.306, 13.591, 19.334], [2.331, 10.897, 19.334], [-0.278, 9.999, 19.334], [-1.697, 14.489, 19.334], [4.94, 11.795, 19.334], [0.912, 15.388, 19.334], [-0.507, 19.878, 19.334], [3.521, 16.285, 19.334], [-2.292, 11.795, 19.334], [-3.711, 16.285, 19.334], [1.736, 8.203, 19.334], [0.317, 12.693, 19.334], [-1.102, 17.184, 19.334], [2.926, 13.591, 19.334], [1.507, 18.082, 19.334], [5.535, 14.49, 19.334], [-3.747, 11.825, 21.55], [2.89, 9.131, 21.55], [0.281, 8.233, 21.55], [-1.138, 12.723, 21.55], [-2.558, 17.213, 21.55], [1.47, 13.621, 21.55], [0.051, 18.111, 21.55], [4.079, 14.519, 21.55], [-3.152, 14.519, 21.55], [3.484, 11.825, 21.55], [0.876, 10.927, 21.55], [-0.544, 15.417, 21.55], [6.093, 12.723, 21.55], [2.065, 16.315, 21.55], [-5.761, 13.621, 21.55], [-1.733, 10.029, 21.55]]}, "structure_relaxed_by_DFT": {"cell_angstrom": [[6.407, 7.184, 0.0], [-8.056, 7.184, 0.0], [0.0, 0.0, 27.05]], "elements": ["Mo", "Mo", "Si", "Si", "Mo", "Mo", "Mo", "Mo", "Si", "Si", "Mo", "Mo", "Si", "Si", "Mo", "Mo", "Mo", "Mo", "Si", "Si", "Mo", "Mo", "Mo", "Mo", "Si", "Si", "Mo", "Mo", "Si", "Si", "Mo", "Mo", "Mo", "Mo", "Si", "Si", "Mo", "Mo", "Mo", "Mo", "Si", "Si", "Mo", "Mo", "Si", "Si", "Mo", "Mo", "Mo", "Mo", "Si", "Si", "Mo", "Mo", "Mo", "Mo", "Si", "Si", "Mo", "Mo", "Si", "Si", "Mo", "Mo", "Cu", "Cu", "Cu", "Cu", "Cu", "Cu", "Cu", "Cu", "Au", "Au", "Au", "Au", "Au", "Au", "Au", "Au", "Cu", "Cu", "Cu", "Cu", "Cu", "Cu", "Cu", "Cu", "Au", "Au", "Au", "Au", "Au", "Au", "Au", "Au", "Cu", "Cu", "Cu", "Cu", "Cu", "Cu", "Cu", "Cu", "Au", "Au", "Au", "Au", "Au", "Au", "Au", "Au", "Cu", "Cu", "Cu", "Cu", "Cu", "Cu", "Cu", "Cu", "Au", "Au", "Au", "Au", "Au", "Au", "Au", "Au"], "positions_angstrom": [[0.215, 2.797, 5.5], [-0.61, 9.981, 5.5], [3.582, 5.387, 5.701], [-3.649, 5.387, 5.701], [5.658, 6.907, 6.023], [-1.574, 6.907, 6.023], [1.06, 5.315, 5.846], [0.235, 12.499, 5.846], [-2.97, 9.068, 5.702], [4.262, 9.068, 5.702], [-5.254, 10.18, 6.24], [1.978, 10.18, 6.24], [-6.472, 7.928, 6.118], [0.76, 7.928, 6.118], [-2.393, 11.458, 6.687], [-1.568, 4.274, 6.687], [-4.236, 7.41, 7.247], [2.996, 7.41, 7.247], [0.738, 3.684, 7.829], [-0.086, 10.868, 7.829], [-1.333, 8.668, 7.934], [-0.509, 1.484, 7.934], [0.332, 6.184, 8.036], [-6.899, 6.184, 8.036], [-3.673, 9.754, 8.097], [-2.848, 2.569, 8.097], [2.993, 4.809, 8.265], [-4.238, 4.809, 8.265], [4.981, 6.298, 8.513], [-2.25, 6.298, 8.513], [-6.049, 8.956, 8.852], [1.182, 8.956, 8.852], [-2.194, 11.312, 9.518], [-1.365, 4.127, 9.509], [2.048, 6.788, 9.89], [-5.185, 6.787, 9.902], [-3.177, 8.263, 10.13], [4.054, 8.268, 10.112], [-0.5, 6.906, 10.314], [-1.322, 14.07, 10.327], [-4.545, 10.478, 10.306], [2.687, 10.479, 10.292], [1.184, 4.397, 10.36], [0.348, 11.577, 10.373], [-0.093, 2.204, 10.535], [-0.926, 9.392, 10.533], [4.039, 5.697, 11.054], [-3.2, 5.69, 11.09], [-5.852, 8.794, 11.716], [1.377, 8.787, 11.696], [-1.8, 12.377, 12.223], [-0.973, 5.181, 12.113], [-2.968, 10.116, 12.254], [-2.164, 2.948, 12.266], [-1.229, 7.759, 12.582], [-0.437, 0.557, 12.53], [2.772, 4.016, 12.634], [-4.48, 4.0, 12.586], [1.35, 6.115, 12.44], [-5.871, 6.138, 12.467], [-3.789, 7.67, 12.752], [3.413, 7.682, 12.702], [0.375, 3.251, 12.833], [-0.442, 10.352, 12.856], [-3.767, 12.788, 13.778], [2.549, 9.854, 14.488], [0.069, 8.761, 14.803], [-1.313, 13.432, 14.574], [-2.878, 17.954, 14.846], [1.344, 14.339, 14.823], [-0.117, 18.835, 14.837], [3.876, 15.325, 14.812], [-2.09, 10.958, 14.97], [-3.408, 15.431, 14.922], [-5.921, 14.327, 14.918], [0.673, 11.743, 14.958], [-0.693, 15.992, 14.85], [3.299, 12.628, 14.252], [1.819, 17.094, 14.732], [5.918, 13.344, 14.727], [-3.504, 10.762, 17.092], [-4.807, 15.249, 17.122], [0.56, 7.175, 17.041], [-0.785, 11.642, 17.12], [-2.201, 16.155, 17.092], [1.886, 12.641, 17.034], [0.358, 17.097, 17.01], [4.342, 13.502, 16.865], [-2.823, 13.402, 16.852], [3.76, 10.828, 16.983], [1.231, 9.847, 16.952], [-0.221, 14.325, 17.027], [-1.678, 18.897, 17.027], [2.365, 15.337, 17.032], [-5.44, 12.6, 17.048], [-1.413, 9.015, 17.032], [-4.329, 13.589, 19.242], [2.308, 10.895, 19.242], [-0.301, 9.997, 19.242], [-1.72, 14.487, 19.242], [4.917, 11.793, 19.242], [0.889, 15.385, 19.242], [-0.53, 19.875, 19.242], [3.498, 16.283, 19.242], [-2.315, 11.793, 19.242], [-3.734, 16.283, 19.242], [1.713, 8.201, 19.242], [0.294, 12.691, 19.242], [-1.125, 17.181, 19.242], [2.903, 13.589, 19.242], [1.484, 18.079, 19.242], [5.512, 14.487, 19.242], [-3.77, 11.822, 21.458], [2.866, 9.128, 21.458], [0.258, 8.23, 21.458], [-1.162, 12.72, 21.458], [-2.581, 17.21, 21.458], [1.447, 13.618, 21.458], [0.028, 18.109, 21.458], [4.056, 14.516, 21.458], [-3.176, 14.516, 21.458], [3.461, 11.822, 21.458], [0.852, 10.924, 21.458], [-0.567, 15.414, 21.458], [6.07, 12.72, 21.458], [2.042, 16.312, 21.458], [-5.784, 13.618, 21.458], [-1.756, 10.026, 21.458]]}, "work_of_adhesion_is_capped": "The calculated work to part is larger than the metal's own work of cohesion, so the work of adhesion is the latter. The work to part is the interface's, and a margin of under about 0.1 J/m² doesn't settle which would break first.", "run_times": ["search of a film's placings with PET-MAD (128 atoms): 113 s on 16 vCPUs (AMD EPYC).", "r²SCAN+rVV10 relaxation of a slab, 5 runs (64 to 128 atoms): 92 to 1,050 s each on 16 vCPUs (AMD EPYC, Intel Xeon)."]}